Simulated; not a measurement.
{"formula": "Pb2FeO2BrCl", "space_group": "Cm", "property": "band gap", "method": {"name": "HSE06, without phonons or spin–orbit coupling, but for the values that name the coupling", "program": "dft", "known_error": "In our tests on 44 magnetic insulators of 3d metals, HSE06 missed the measured gap, mostly an edge of absorption, by 0.7 eV on average, and was usually too wide."}, "notes": ["Whether the gap is direct is judged in the zone of the magnetic cell, which is twice as large as the crystal's primitive cell and folds its bands.", "Excitations within a partly filled d shell can absorb light far below this gap.", "That is with the moments along c, and is only an estimate, since a magnet's band edges may be other states in the two methods.", "The remaining notes are on the crystal's structure and ground state.", "r²SCAN+U+rVV10 can choose the wrong magnetic order, or give one to a crystal that really has none."], "values": {"band_gap_eV": 2.69, "gap_type": "indirect", "least_direct_gap_eV": 3.07, "band_gap_with_spin_orbit_eV": 2.51, "sizes_of_the_largest_moments_within_atomic_spheres_μB": {"Fe": 3.3}}, "structure": {"cell": {"a": 11.753, "b": 3.805, "c": 7.663, "beta": 122.4}, "sites": [["Pb", "2a", 0, 0, 0], ["Pb", "2a", 0.3739, 0, 0.5226], ["Fe", "2a", 0.1847, 0, 0.7518], ["O", "2a", 0.0024, 0, 0.6969], ["O", "2a", 0.3708, 0, 0.8229], ["Br", "2a", 0.7538, 0, 0.0616], ["Cl", "2a", 0.6239, 0, 0.4783]], "relaxed_in": "r²SCAN+U+rVV10 (U = 2.5 eV on Fe)", "starting_structure": "a calculated one from the Open Quantum Materials Database"}, "ground_state": {"method": "r²SCAN+U+rVV10", "program": "dft", "energy_above_hull_meV_per_atom": 0, "band_gap_eV": 2.39, "band_gap_with_spin_orbit_eV": 2.21, "magnetic_order": "antiferromagnetic"}, "notes_on_the_results": {"notes": ["The gap with spin–orbit coupling is HSE06's, less the 0.18 eV that the coupling takes from the gap in r²SCAN+U+rVV10 on this structure."]}, "run_times": {"this_property": ["HSE06 single point with band energies, 2 runs (14 atoms, 30 k-points, bands at 8 k-points, spin-polarised): 61 to 62 s each on 16 vCPUs (Intel Xeon).", "PBEsol+U single point, 2 runs (14 atoms, 8 k-points, spin-polarised): 9 to 13 s each on 4 vCPUs (Intel Xeon).", "PBEsol+U search for the lowest filling of the orbitals (14 atoms, 8 k-points, spin-polarised, light settings): 41 s on 4 vCPUs (Intel Xeon).", "Together these used 37 vCPU-minutes."]}}